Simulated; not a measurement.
{"molecule": "BMe2(dmae)", "what": "The cross section and rate for the ionisation of (2-dimethylaminoethoxy)dimethylborane by electrons, with its polarisability, in the gas", "formula": "C6H16BNO", "ligands": {"Me": "methyl", "dmae": "2-dimethylaminoethoxo"}, "about": "Each species is calculated as one molecule in vacuum, in its lowest form found. Molecules are chosen to fill series, and some have never been made.", "series": ["The ions of MMe2(dmae), in the gas", "The ions of BMe2X, in the gas"], "method": {"structure": "The lowest form found of the neutral, a singlet, from starts that the learned potential OrbMol-v2 proposed. It was relaxed in ωB97X-D3(BJ), in PySCF.", "cross_section": "The binary-encounter-Bethe (BEB) model of Kim and Rudd (Phys. Rev. A 50, 3954), a formula with no fitted constant, on the binding and kinetic energies of Hartree–Fock orbitals from PySCF 2.15.1. Those are in def2-TZVP. The level with the largest share (96%) of the orbital that ωB97X-D3(BJ)'s ion lacks is moved to ωB97M-V's vertical ionisation energy, as is any that lies above that, and the others keep Hartree–Fock's energies, which are often too deep. The rates depend strongly on those levels, so they're rougher than the peak. It's the total over all the ions that a collision gives, but leaves out excitation followed by autoionisation. Orbitals of like energies are listed together.", "on_G₀W₀'s_levels": "The same sum, on ωB97X-D3(BJ)'s orbitals in that basis, with their binding energies from PySCF's G₀W₀ (density-fitted, by analytic continuation), and with no level moved. Each estimates a band of the photoelectron spectrum, without spin–orbit coupling, though beyond about 20 eV a real band often breaks up into satellites. Levels that DFT puts deeper than 40 eV only keep DFT's energies, and are marked so. A level's make-up is Löwdin's, in the free atoms' orbitals.", "dipole_and_polarisability": "ωB97M-V without its VV10 term, in PySCF, with all electrons in x2c-TZVPPall and diffuse functions. The polarisability is the electronic part alone, from the dipole in small static fields."}, "checks_against_measurements": ["On 13 measured peak cross sections of main-group molecules (etchants, CO2 and halides of Si, Ga, Ge and Sn), BEB on Hartree–Fock's levels is off by a mean of 1.54 Å² (20.6%), and it misses the limits that were set beforehand (20% in values, 50% in their differences, and 85% of those with the right sign). Its mean signed error is -9.8%, and its largest is 3.71 Å². Its differences between related molecules are 38% off, and 10 of the 11 that are clearly not zero have the right sign. On those 13, BEB on G₀W₀'s levels is off by 22.7%, and misses the limits too. On 7 more (alcohols, oxides of nitrogen and C2H2), which are too few to judge, the two are off by 12.5% and 20.6%, or 16.1% and 19.5% with a rough value for SiMe4.", "The rates, and the cross sections away from the peak, aren't checked.", "On 240 measured photoelectron bands up to 20 eV, of 50 small closed-shell molecules with no metal (matched in order), G₀W₀ is off by a mean of 0.24 eV (1.6%) and at most 1.0 eV, which passes the limit of 3% that was set beforehand. On 58 measured first bands of closed shells, many with heavy atoms, G₀W₀ is off by a mean of 0.15 eV (1.3%) and at most 0.5 eV, which passes the limit of 3% that was set beforehand. Radicals' aren't checked.", "On 16 measured polarisabilities (of hydrides, halides, three metallocenes and OsO4), ωB97M-V is off by a mean of 0.31 Å³ (3.6%), which passes the limit of 6% that was set beforehand, as do its trends. It had no case like this one, so this counts as unchecked."], "vertical_ionisation_energy_eV": {"ωB97M-V": 8.56, "PBE0-D3(BJ)": 8.3, "r²SCAN-D4": 8.12, "B2GP-PLYP-D3(BJ)": 8.68, "CCSD(T)": 8.74}, "Hartree–Fock_orbitals_[binding_eV,kinetic_eV,electrons]": [[10.1, 46.4, 2, "moved to the ionisation energy"], [11.5, 41.8, 2], [11.9, 40.1, 2], [12.1, 49.6, 2], [13.3, 28.6, 2], [13.3, 32.1, 2], [13.7, 29.1, 2], [14.1, 28.4, 2], [14.4, 41.3, 2], [14.6, 32.0, 4], [14.9, 32.0, 2], [15.9, 31.3, 4], [16.6, 36.2, 2], [17.3, 33.0, 2], [18.1, 33.9, 2], [18.5, 30.4, 2], [19.6, 34.0, 2], [22.2, 39.5, 2], [24.0, 33.8, 2], [24.2, 38.7, 2], [25.3, 33.6, 2], [26.8, 36.6, 2], [27.6, 40.0, 2], [34.5, 54.2, 2], [36.3, 59.9, 2], [205.9, 296.7, 2], [305.7, 435.9, 12], [425.2, 601.9, 2], [557.9, 794.4, 2]], "BEB_cross_section_Å²": {"10 eV": 0.218, "12 eV": 0.565, "15 eV": 2.06, "20 eV": 6.42, "30 eV": 13.5, "50 eV": 19.7, "70 eV": 21.3, "100 eV": 21.0, "200 eV": 16.9, "500 eV": 10.0, "1000 eV": 6.1}, "its_peak": {"eV": 78, "Å²": 21.4}, "BEB_rate_coefficient_for_Maxwellian_electrons_m³_per_s": {"kT = 2 eV": {"value": 4.1e-16, "with_the_methods'_highest_and_lowest_ionisation_energies": [3.8e-16, 4.9e-16]}, "kT = 3 eV": {"value": 3.3e-15, "with_the_methods'_highest_and_lowest_ionisation_energies": [3.2e-15, 3.7e-15]}, "kT = 5 eV": {"value": 2.3e-14, "with_the_methods'_highest_and_lowest_ionisation_energies": [2.3e-14, 2.4e-14]}, "kT = 10 eV": {"value": 1.3e-13, "with_the_methods'_highest_and_lowest_ionisation_energies": [1.3e-13, 1.4e-13]}}, "on_G₀W₀'s_levels": {"G₀W₀_levels_[binding_eV,kinetic_eV,electrons,make-up]": [[8.9, 52.9, 2, "52% O 2p, 28% C 2p"], [10.4, 46.6, 2, "35% C 2p, 29% O 2p"], [10.8, 47.7, 2, "40% O 2p, 36% C 2p"], [11.0, 40.3, 2, "34% C 2p, 23% H 1s"], [12.5, 31.6, 4, "54% C 2p, 36% H 1s"], [12.9, 29.6, 2, "55% C 2p, 36% H 1s"], [13.2, 29.0, 2, "55% C 2p, 33% H 1s"], [13.4, 39.1, 2, "48% C 2p, 25% H 1s"], [13.5, 35.1, 2, "48% C 2p, 29% H 1s"], [13.9, 31.3, 4, "55% C 2p, 30% H 1s"], [14.7, 32.2, 2, "56% C 2p, 29% H 1s"], [15.0, 30.2, 2, "58% C 2p, 29% H 1s"], [15.4, 37.7, 2, "44% C 2p, 22% O 2p"], [15.9, 31.7, 2, "52% C 2p, 24% H 1s"], [16.7, 35.1, 2, "46% C 2p"], [17.1, 31.2, 2, "51% C 2p, 22% H 1s"], [17.7, 33.3, 2, "39% C 2p, 24% N 2p"], [19.9, 40.7, 2, "28% H 1s, 23% C 2p"], [21.1, 34.6, 2, "49% C 2s, 36% H 1s"], [21.5, 39.1, 2, "36% C 2s, 32% H 1s"], [22.1, 34.8, 2, "43% C 2s, 29% H 1s"], [24.0, 39.6, 4, "46% C 2s, 24% H 1s"], [29.4, 59.7, 2, "29% O 2s, 25% N 2s"], [30.7, 54.6, 2, "29% O 2s"], [185.5, 296.3, 2, "99% B 1s", "DFT's"], [279.7, 435.5, 12, "99% C 1s", "DFT's"], [394.1, 601.4, 2, "100% N 1s", "DFT's"], [521.5, 793.8, 2, "100% O 1s", "DFT's"]], "BEB_cross_section_Å²": {"10 eV": 0.134, "12 eV": 0.737, "15 eV": 2.91, "20 eV": 8.12, "30 eV": 16.0, "50 eV": 22.6, "70 eV": 24.1, "100 eV": 23.6, "200 eV": 18.8, "500 eV": 11.0, "1000 eV": 6.69}, "its_peak": {"eV": 76, "Å²": 24.2}, "BEB_rate_coefficient_for_Maxwellian_electrons_m³_per_s": {"kT = 2 eV": 4.9e-16, "kT = 3 eV": 4.2e-15, "kT = 5 eV": 2.9e-14, "kT = 10 eV": 1.6e-13}, "agreement": "Its first level, at 8.92 eV, is 4% above ωB97M-V's vertical ionisation energy. Its peak is 13% above that on Hartree–Fock's levels, and its rate at kT = 3 eV is 26% above theirs."}, "in_ωB97M-V": {"dipole_moment_D": 4.93, "mean_polarisability_Å³": 14.8}, "atoms_in_ωB97X-D3(BJ)_Å": "B 0.000 0.000 0.000; C 0.732 0.334 1.392; H 0.403 -0.299 2.232; H 1.834 0.271 1.326; H 0.503 1.375 1.675; C 0.320 1.070 -1.177; H -0.163 2.020 -0.890; H -0.071 0.818 -2.178; H 1.395 1.293 -1.289; O -1.423 -0.314 0.172; C -1.890 -1.092 -0.894; C -0.672 -1.831 -1.506; N 0.456 -1.566 -0.577; C 1.762 -1.622 -1.250; C 0.428 -2.535 0.539; H -2.645 -1.808 -0.522; H -2.376 -0.479 -1.677; H -0.825 -2.915 -1.623; H -0.404 -1.414 -2.484; H 1.973 -2.642 -1.611; H 2.542 -1.320 -0.537; H 1.769 -0.925 -2.096; H 1.253 -2.317 1.228; H -0.522 -2.426 1.077; H 0.532 -3.561 0.152", "run_times": ["ωB97X-D3(BJ) relaxations of a neutral species, with its vibrations, and its single points in four functionals and with spin–orbit coupling, and its ions at that structure, its Hartree–Fock orbitals and its dipole in small fields, in PySCF (25 atoms): 1,073 s on 8 vCPUs (AMD EPYC).", "ωB97X-D3(BJ) single points of a neutral and its cation, with the neutral's Hartree–Fock orbitals and G0W0 levels, in PySCF (25 atoms): 191 s on 8 vCPUs (AMD EPYC)."]}